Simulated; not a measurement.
{"formula": "BaZn3V2O8(OH)2", "space_group": "R-3m", "property": "point defect", "of": {"defect": "V vacancy"}, "method": {"name": "r²SCAN supercell at one k-point, searched from several starting structures in PBEsol, corrected for its size, and set against HSE06's band edges", "program": "VASP 6.6.1, with our DFT code for the band edges and the permittivity, our DFT code for the search for higher spins, and pydefect 0.10.1 for the correction"}, "notes": ["The remaining notes are on the crystal's structure and ground state.", "In our tests on thirteen oxides of pentavalent V, the gap in r²SCAN was from 13% narrower than the measured one to 30% wider, and more often wider."], "caution": "Some of these results are doubtful; see the notes after them.", "structure": {"cell": {"a": 5.941, "c": 20.941}, "sites": [["Ba", "3a", 0, 0, 0], ["Zn", "9d", 0.5, 0, 0.5], ["V", "6c", 0, 0, 0.4121], ["O", "6c", 0, 0, 0.2102], ["O", "6c", 0, 0, 0.3326], ["O", "18h", 0.1607, 0.8393, 0.562], ["H", "6c", 0, 0, 0.2577]], "relaxed_in": "r²SCAN", "starting_structure": "a measured one from the Crystallography Open Database"}, "values": {"host_band_gap_eV": 4.66, "stable_charges": null, "transition_levels": [{"charges": "+3/+2", "above_valence_band_eV": null, "below_conduction_band_eV": null}, {"charges": "+2/+1", "above_valence_band_eV": 1.85, "below_conduction_band_eV": 2.81}, {"charges": "+1/-1", "above_valence_band_eV": null, "below_conduction_band_eV": null}, {"charges": "-1/-2", "above_valence_band_eV": null, "below_conduction_band_eV": null}, {"charges": "-2/-3", "above_valence_band_eV": null, "below_conduction_band_eV": null}, {"charges": "-3/-5", "above_valence_band_eV": null, "below_conduction_band_eV": null}], "formation_energy_with_fermi_level_at_valence_band_top_eV": {"+3": null, "+2": 1.76, "+1": 3.62, "0": 6.16, "-1": null, "-2": 10.35, "-3": null, "-4": null, "-5": null}, "formation_energy_with_fermi_level_in_mid_gap_eV": null, "growth_for_these_energies": {"favours_the_defect": "most", "chemical_potentials_from_elements_at_0_K_eV": {"V": -6.74}, "in_equilibrium_with": ["O₂ gas at 1000 K and 1 bar", "solid Zn(OH)₂ from the Materials Project", "solid Ba₂ZnV₂O₈ from the Materials Project", "solid ZnO from the Materials Project"]}, "opposite_growth": {"chemical_potentials_from_elements_at_0_K_eV": {"V": -3.73}, "in_equilibrium_with": ["H₂ gas at 1000 K and 1 bar", "solid Ba₂ZnV₂O₈ from the Materials Project", "solid ZnO from the Materials Project", "solid Zn₃V₂O₈ from the Materials Project"], "adds_to_formation_energy_eV": 3.01}, "unpaired_electrons": {"+3": 2, "+2": 1, "+1": 0, "-1": 0, "-2": 1, "-3": null, "-5": null}}, "ground_state": {"method": "r²SCAN", "program": "our DFT code", "energy_above_hull_meV_per_atom": 0, "magnetic_order": "none"}, "notes_on_the_results": {"notes": ["By its imaginary polar vibration the perfect crystal would distort at 0 K, and these numbers are for the undistorted form.", "Charges from +3 to −5 were calculated, in a supercell of 72 atoms whose images lie 9.8 Å apart. There, at one mean-value k-point, away from Γ, VASP relaxed 63 defect structures with PBEsol, and then, with r²SCAN, the best at each charge that the defect held. A relaxation stops, often at its first step in the second functional, once it is predicted to gain under 4 meV more in the first or 8 meV in the second, and that gain is counted. One that runs out of steps may have up to 50 meV left. The size correction (after Kumagai and Oba) uses a static permittivity taken as 12 to 54 by axis. In our DFT code's perturbation theory with r²SCAN a polar vibration is imaginary, at 21i cm⁻¹, so the crystal has no static permittivity of its own, and that vibration is taken as real and very soft.", "Aligned by the mean electrostatic potential, HSE06's valence-band top lies 0.90 eV below r²SCAN's, and its conduction-band bottom 0.53 eV above r²SCAN's, whose gap is 3.22 eV with the supercell's settings. Unless it is said below, a deep level stays put while those edges move, so its depth changes by that edge's shift.", "At a charge of −5, its 4 nearest O (at first 1.67 to 1.74 Å away) move by 0.1 to 0.3 Å outwards. At a charge of −2, with one unpaired electron and 96% of the atoms' spin on two O, one Zn atom nearby moves 2.8 Å, into the empty site, and then has 2 O at 1.76 to 1.79 Å, and two O have formed a bond of 1.35 Å. At a charge of +1, one O atom nearby moves 1.7 Å, into the empty site, and then has 2 O at 1.36 to 1.50 Å, while one other O atom moves 1.4 Å, and 4 atoms have between them formed 3 O–O bonds of 1.36 to 1.50 Å. At a charge of +2, with one unpaired electron and 86% of the atoms' spin on three O, one O atom nearby moves 1.9 Å, into the empty site, and then has 1 O at 1.27 Å, while one other O atom moves 1.8 Å, and 4 atoms have between them formed 2 O–O bonds of 1.27 to 1.30 Å. At a charge of +3, with two unpaired electrons and 95% of the atoms' spin on four O, one O atom nearby moves 1.3 Å, and then has 1 O at 1.23 Å, while 3 other O atoms move 1.0 to 1.2 Å, and 4 atoms have between them formed 2 O–O bonds of 1.23 Å.", "At a charge of −1 it or the atoms near it can rearrange, but the best such structure that was found seems to miss being stable by 0.25 eV (which isn't settled) where it comes nearest: one O atom nearby moves 1.8 Å, into the empty site, and then has 2 O at 1.45 Å.", "Where a closed shell's last filled and first empty orbitals lay close in energy and were at least partly localised, our DFT code relaxed it in r²SCAN both without spin and as a triplet. For the charge of +3, where they lay 0.06 eV apart, the triplet was then relaxed in VASP too, and there it lies 0.47 eV lower than the closed shell, and so takes its place. No state with opposed spins and no net moment was sought.", "At a charge of −1 at least one starting structure didn't settle, or rearranged the whole cell, and is left out. At a charge of −3 or above, the vacancy's holes can bond the anions around it in many ways. So further starting structures brought those anions together, or moved one towards the empty site. The most promising new structures, if any, were also relaxed in r²SCAN, and count where it finds them clearly lower. A still lower one isn't ruled out. At a charge of −5 the correction for the cell's size is 3.1 eV. It takes the charge as a point, and hasn't been tested here at so high a charge, so what rests on that state is less sure than usual.", "This method gives each carrier all of its band edge's move from r²SCAN to HSE06, or none of it, though a carrier may really take a part. Carriers that several atoms near the defect share are given none, which may leave the calculated state too low at a charge of +3, +2 and −4. So the energy at a charge of +3 turns on that, and isn't settled. That leaves the list of stable charges and the level (+3/+2) unsettled.", "The closed shell at a charge of −1 came out unstable beside a stable open one, from whose structure it wasn't started. So a lower form or spin of it may have been missed, and its energy and levels aren't settled. The closed shell at a charge of −3 came out unstable beside a stable open one, from whose structure it wasn't started. So a lower form or spin of it may have been missed, and its energy and levels aren't settled. That charge may be the lowest in mid-gap, so the energy there isn't settled.", "H₂ and O₂ are taken as no richer than at 1000 K and 1 bar, and all else is at 0 K. With the Fermi level near enough to the conduction-band bottom its energy is below zero, so it would form until it had pushed the Fermi level back.", "The size correction reaches 3.1 eV, so the energy at a charge of −4 and −5 is less sure. Its structure at a charge of −3 isn't described here, and may differ by bonds that are broken or made. Each charge's spin was chosen at a k-point that splits degenerate levels, and in PBEsol unless another came close there or a triplet was run as above, so a higher one may be the true one. Only the nearest neighbours are listed, so longer bonds may be left out. In such a compound of V, HSE06's gap may be too wide as well as too narrow, and the levels' depths err with it. The edges' error also passes into the formation energies of charged states, and of those with a shallow or localised carrier.", "Separate calculations, on this crystal or similar ones, suggest that, at a charge of −3, −4 or −5, the vacancy may have a lower structure than this search found, in which an atom of another element has left its own site for the empty one. So the values that this is estimated to change most aren't given, and others may be off by some tenths of an eV. The other values and notes are for the structures that were found, which may persist behind a barrier that wasn't calculated.", "At some charges this defect may be lower with a carrier that traps itself beside it, since such a trap wasn't sought at every charge. So the values that this is likeliest to change aren't given, and the others are for the structures that were found."], "on_the_method": {"known_error": "This sort of defect wasn't checked systematically, but donors' levels deeper than 0.1 eV were 0.4 eV from measured ones on average, and anion vacancies' 0.6 eV; formation energies were 0.5 eV off for Schottky and Frenkel pairs, nearly all in halides, and a like calculation of neutral oxygen vacancies was 0.8 eV off."}}, "run_times": {"this_property": ["Our DFT code, r²SCAN single point (18 atoms, 50 k-points): 10 s on 4 vCPUs (AMD EPYC).", "Our DFT code, HSE06 single point with band energies (18 atoms, 25 k-points, bands at 3 k-points): 56 s on 16 vCPUs (AMD EPYC).", "Our DFT code, r²SCAN single point with band energies (18 atoms, 108 k-points, bands at 4 k-points): 11 s on 4 vCPUs (AMD EPYC).", "Our DFT code, r²SCAN DFPT Γ-point phonons, permittivity and Born charges with their ground state (18 atoms, 50 k-points, further k-points of its own for the field's response): 32 s on 16 vCPUs (AMD EPYC).", "pydefect, finite-size charge corrections, 77 runs: 2 to 4 s each on 4 vCPUs, summing to 3.6 min.", "Our DFT code, r²SCAN relaxation of a supercell's atoms, to compare its spins, 2 runs (71 atoms, 1 k-point): 2.3 min (3 steps) and 11 min (spin-polarised, 5 steps) on 4 vCPUs (Intel Xeon).", "Its runs, timed or not, include those on the perfect crystal, and any on an element, but not those behind its hull of competing phases."]}}